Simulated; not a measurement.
{"case": "As in place of Ge or Si at the interface of SiO₂ on Si₀.₇₅Ge₀.₂₅(001)", "method": "The results below are calculated by density functional theory, and not measured. Each follows the name of its functional. The learned potential PET-MAD relaxed 351 starting structures. From its lowest, undistorted sites and displacements of the best, r²SCAN in our DFT code (PAW, 500 eV, Gaussian smearing of 0.1 eV) relaxed 32 to 0.02 eV/Å on a shifted 3×3 k-mesh, and gave the listed sites' values on 5×5. The slab has a dipole correction. Its two ends are held, at the distance that PET-MAD's relaxation or else the clean cell gave, unless r²SCAN's stress across it was over 0.3 GPa and so reset that. HSE06, also in our DFT code, ran on the whole cell at r²SCAN's structures. Its value is its difference from r²SCAN on 3×3, added to r²SCAN's. Taking that on 2×2 instead moves the energies and shifts that are given by up to 0.02 eV. For the lower density, only each region's lowest site, and any undistorted rival of a distorted one, were relaxed again by r²SCAN in a wider cell, with spin where they had it and values on 3×3. The meshes leave a change of under about 0.03 eV between the densities unresolved. A site has spin only where a moment is given, but HSE06 also allows it on the others that have no wide gap. Nothing has spin–orbit coupling.", "check_against_measurements": "This method failed its check against measurements: at Si/SiO₂, r²SCAN missed six segregation energies from silicon's interior by 0.46 eV (root mean square), binding all five donors and acceptors 0.4 to 0.5 eV too weakly, and HSE06 did no better. Four energies that involve the oxide's interior put the dopant 2.5 to 4.6 eV too high there, and five potential steps missed measured changes in the band offset, mostly at unknown densities of dopant, by 1.06 eV, against 0.64 eV for guessing no change. No measurement tested the offsets themselves, which site is lowest, or any interface but SiO₂ on Si and on SiC.", "numerical_checks": "In 13 cases at insulators, r²SCAN single points in VASP came within 0.06 eV of our DFT code's for one segregation energy each and any shift, and a finer k-mesh moved those by up to 0.03 eV. A longer search found one lower site for that energy, of N by 0.18 eV, and a form of Se in Si that only a dense sheet can take.", "limits": "This is one ordered interface at 0 K, with one dopant atom in each cell. It has no steps, dislocations, vacancies, clusters or second phases, which can dominate a real sample, and nothing tests whether so much of the dopant would dissolve.", "interface": "Calculated figures here are r²SCAN's, unless another method is named. The slab has 29 Å of Si₀.₇₅Ge₀.₂₅(001), at r²SCAN's lattice constant (a = 5.495 Å), under 17 Å of SiO₂. The Si₀.₇₅Ge₀.₂₅ is an ordered stand-in for the random alloy, in which every atom has one Ge and three Si neighbours. Its planes come in pairs, alternately of pure Si and half Ge, and it ends in one plane of pure Si, so no Ge bonds to O. The oxide is one small network of SiO₄ tetrahedra, of about 2.2 g/cm³ on average, which stands in for the glass but repeats with the cell. The middle of its widest cage is about 3.0 Å from the nearest atom. No bond dangles, and hydrogen closes both outer faces. The cell has four Si atoms that bond both to O and to the semiconductor, with which they are counted. They lie in one plane, and each has two O neighbours. Two O atoms each bridge two of them. It is from 144 networks that were annealed by switching bonds under a model of springs. Of the denser ones, the learned potential PET-MAD picked and annealed four of low energy, and r²SCAN's energies chose among those. A real interface has many local structures, and this is only one. It was relaxed in r²SCAN with its top free, and its outer atoms at both ends are held from then on. Two dozen coolings of 3 ps with PET-MAD, which began at 700 to 1900 K, all returned to it.", "definitions": "The segregation energy is that of the cell with As on the lowest site found at the interface, less that with it on the lowest found in one side's interior, both in place of Ge or Si. It is negative where the dopant prefers the interface, which reaches from about 3.9 Å under the boundary to 2.7 Å over it. The boundary is the height at which Si₀.₇₅Ge₀.₂₅, below, meets SiO₂. The energies in sites count from that lowest site at the interface. Every cell is neutral and has one dopant, so in an interior too the dopants form a sheet. Its carriers can pass to the other side, 1 to 2 nm away, so that reference isn't a bulk crystal's at a set Fermi level. The shift, or potential step, is the rise that the dopant gives to the bands of SiO₂ against those of Si₀.₇₅Ge₀.₂₅, from the electrostatic potential at each side's deep atoms. As was also tried in place of O or as an interstitial, with DFT only where the potential put that near the lowest. Sites that replace different atoms are compared at the chemical potentials that the crystals Si, Ge and SiO₂ set, which is the oxygen-poor limit, with silica or germania in the quartz form.", "warnings": ["Some of these results are doubtful; see the notes after them."], "dopant_density_in_1e14_per_cm2": 1.66, "segregation_energy_eV": {"from the interior of Si₀.₇₅Ge₀.₂₅": {"r2SCAN": 0.09, "HSE06": 0.11}, "from the interior of SiO₂": {"r2SCAN": null, "HSE06": null}}, "potential_step_eV": {"r2SCAN": -0.84, "HSE06": -0.87}, "lowest_site_at_the_interface": {"relaxed_in": "r2SCAN", "place": "the second atomic layer of Si₀.₇₅Ge₀.₂₅", "sort": "in place of Ge", "height_over_the_boundary_A": -1.8, "neighbours": "3 Si at 2.39 to 2.42 Å and 1 Ge at 2.51 Å", "replaces_atom": 5}, "partition_energy_eV": {"inside SiO₂ less inside Si₀.₇₅Ge₀.₂₅": {"r2SCAN": null, "HSE06": null}}, "at_a_lower_density_in_r2SCAN": {"dopant_density_in_1e14_per_cm2": 0.83, "segregation_energy_eV": {"from the interior of Si₀.₇₅Ge₀.₂₅": -0.02, "from the interior of SiO₂": null}, "potential_step_eV": -0.59, "neighbours_at_the_interface": "3 Si at 2.40 to 2.42 Å and 1 Ge at 2.48 Å"}, "sites": [{"relaxed_in": "r2SCAN", "place": "the interior of Si₀.₇₅Ge₀.₂₅", "sort": "in place of Ge", "height_over_the_boundary_A": -12.8, "neighbours": "3 Si at 2.44 to 2.45 Å and 1 Ge at 2.51 Å", "replaces_atom": 37, "counts_as_the_interface": false, "energy_eV": {"r2SCAN": -0.09, "HSE06": -0.11}, "raises_the_upper_ends_levels_against_the_lowers_by_eV": {"r2SCAN": -0.1}}, {"relaxed_in": "r2SCAN", "place": "the interior of Si₀.₇₅Ge₀.₂₅", "sort": "in place of Si", "height_over_the_boundary_A": -11.4, "neighbours": "3 Si at 2.44 Å and 1 Ge at 2.51 Å", "replaces_atom": 33, "counts_as_the_interface": false, "energy_eV": {"r2SCAN": -0.01}, "raises_the_upper_ends_levels_against_the_lowers_by_eV": {"r2SCAN": -0.16}}, {"relaxed_in": "r2SCAN", "place": "the sixth atomic layer of Si₀.₇₅Ge₀.₂₅", "sort": "in place of Ge", "height_over_the_boundary_A": -7.3, "neighbours": "3 Si at 2.43 to 2.45 Å and 1 Ge at 2.51 Å", "replaces_atom": 23, "counts_as_the_interface": false, "energy_eV": {"r2SCAN": -0.03}, "raises_the_upper_ends_levels_against_the_lowers_by_eV": {"r2SCAN": -0.3}}, {"relaxed_in": "r2SCAN", "place": "the third atomic layer of Si₀.₇₅Ge₀.₂₅", "sort": "in place of Ge", "height_over_the_boundary_A": -3.2, "neighbours": "3 Si at 2.45 to 2.47 Å and 1 Ge at 2.57 Å", "replaces_atom": 11, "counts_as_the_interface": true, "energy_eV": {"r2SCAN": 0.09}, "potential_step_eV": {"r2SCAN": -0.42}}, {"relaxed_in": "r2SCAN", "place": "the second atomic layer of Si₀.₇₅Ge₀.₂₅", "sort": "in place of Si", "height_over_the_boundary_A": -1.9, "neighbours": "3 Si at 2.37 to 2.38 Å and 1 Ge at 2.54 Å", "replaces_atom": 6, "counts_as_the_interface": true, "energy_eV": {"r2SCAN": 0.04, "HSE06": 0.05}, "potential_step_eV": {"r2SCAN": -0.94, "HSE06": -0.97}}, {"relaxed_in": "r2SCAN", "place": "the second atomic layer of Si₀.₇₅Ge₀.₂₅", "sort": "in place of Ge", "height_over_the_boundary_A": -1.8, "neighbours": "3 Si at 2.39 to 2.42 Å and 1 Ge at 2.51 Å", "replaces_atom": 5, "counts_as_the_interface": true, "energy_eV": {"r2SCAN": 0.0, "HSE06": 0.0}, "potential_step_eV": {"r2SCAN": -0.84, "HSE06": -0.87}}, {"relaxed_in": "r2SCAN", "place": "the second atomic layer of Si₀.₇₅Ge₀.₂₅", "sort": "in place of Ge", "height_over_the_boundary_A": -1.7, "neighbours": "3 Si at 2.41 to 2.43 Å and 1 Ge at 2.57 Å", "replaces_atom": 7, "counts_as_the_interface": true, "energy_eV": {"r2SCAN": 0.07}, "potential_step_eV": {"r2SCAN": -0.82}}, {"relaxed_in": "r2SCAN", "place": "the first atomic layer of Si₀.₇₅Ge₀.₂₅", "sort": "in place of Si", "height_over_the_boundary_A": -0.6, "neighbours": "2 O at 1.82 Å, 1 Si at 2.40 Å and 1 Ge at 2.53 Å", "replaces_atom": 1, "moment_muB": {"r2SCAN": 1.0}, "counts_as_the_interface": true, "energy_eV": {"r2SCAN": 2.95}, "potential_step_eV": {"r2SCAN": 0.21}}, {"relaxed_in": "r2SCAN", "place": "the interior of SiO₂", "sort": "in place of Si", "height_over_the_boundary_A": 7.0, "neighbours": "4 O at 1.73 to 1.88 Å", "replaces_atom": 104, "moment_muB": {"r2SCAN": 1.0}, "counts_as_the_interface": false, "energy_eV": {"r2SCAN": 6.36}}, {"relaxed_in": "r2SCAN", "place": "the interior of SiO₂", "sort": "in place of Si", "height_over_the_boundary_A": 7.4, "neighbours": "4 O at 1.73 to 1.85 Å", "replaces_atom": 103, "largest_move_of_another_atom_A": 0.7, "moment_muB": {"r2SCAN": 1.0}, "counts_as_the_interface": false, "energy_eV": {"r2SCAN": 6.32}}, {"relaxed_in": "r2SCAN", "place": "the interior of SiO₂", "sort": "in place of Si", "height_over_the_boundary_A": 7.8, "neighbours": "4 O at 1.73 to 1.86 Å", "replaces_atom": 103, "largest_move_of_another_atom_A": 0.7, "moment_muB": {"r2SCAN": 1.0}, "counts_as_the_interface": false, "energy_eV": {"r2SCAN": 6.27, "HSE06": 6.16}}, {"relaxed_in": "r2SCAN", "place": "the interior of SiO₂", "sort": "in place of O", "height_over_the_boundary_A": 8.9, "neighbours": "2 Si at 2.31 to 2.34 Å", "replaces_atom": 130, "moved_off_that_site_A": 1.2, "moment_muB": {"r2SCAN": 1.0}, "counts_as_the_interface": false, "energy_eV": {"r2SCAN": 0.83}}, {"relaxed_in": "r2SCAN", "place": "the interior of SiO₂", "sort": "in place of O", "height_over_the_boundary_A": 9.0, "neighbours": "2 Si at 2.31 to 2.33 Å", "replaces_atom": 146, "moved_off_that_site_A": 1.2, "moment_muB": {"r2SCAN": 1.0}, "counts_as_the_interface": false, "energy_eV": {"r2SCAN": 0.81}}], "change_in_an_electrons_potential_energy": {"about": "In r²SCAN, with the dopant on that lowest site: the median over the other atoms in slices of 4 Å, against the deep atoms of Si₀.₇₅Ge₀.₂₅.", "height_over_the_boundary_A": [-29, -27, -22, -18, -14, -10, -6, -2, 2, 6, 10, 14, 17], "eV": [0.01, 0.01, 0.0, -0.01, -0.05, -0.15, -0.35, -0.8, -0.84, -0.85, -0.84, -0.84, -0.84]}, "why_null": ["For r²SCAN's segregation energy from SiO₂, HSE06's segregation energy from SiO₂, r²SCAN's partition energy, HSE06's partition energy and the lower density's energy from SiO₂: such values for the interior of SiO₂ missed measurements by 2.5 eV or more, so the calculated energies in the oxide are given only in sites."], "structures": {"about": "Cartesian positions in Å, both relaxed in r²SCAN. The doped one has the lowest site at the interface, and began from PET-MAD's relaxed structure. Atoms count from 1.", "cell": [[7.7711, 0.0, 0.0], [0.0, 7.7711, 0.0], [0.0, 0.0, 60.6034]], "boundary_z": 36.75, "held_atoms": [81, 82, 83, 84, 85, 86, 87, 88, 89, 90, 91, 92, 93, 94, 95, 96, 97, 98, 105, 108, 119, 120, 121, 122, 143, 144, 148, 149, 162], "clean": ["Si 6.078 1.898 36.127", "Si 5.504 5.897 36.236", "Si 1.533 2.021 36.239", "Si 2.359 5.740 36.272", "Ge 5.836 3.930 34.938", "Si 5.748 7.756 34.843", "Ge 1.997 7.765 35.046", "Si 1.937 3.900 34.893", "Ge 3.876 3.869 33.500", "Si 3.837 0.013 33.499", "Ge 0.017 7.734 33.572", "Si 0.004 3.924 33.527", "Si 3.872 1.922 32.124", "Si 3.852 5.846 32.146", "Si 0.005 1.953 32.203", "Si 7.770 5.821 32.138", "Si 5.842 1.911 30.825", "Si 5.811 5.859 30.816", "Si 1.918 1.970 30.807", "Si 1.929 5.806 30.785", "Ge 5.847 3.883 29.454", "Si 5.804 0.002 29.433", "Ge 1.953 0.007 29.431", "Si 1.906 3.882 29.422", "Ge 3.862 3.880 28.041", "Si 3.898 0.006 28.034", "Ge 7.741 7.770 28.027", "Si 0.003 3.886 28.028", "Si 3.880 1.925 26.657", "Si 3.880 5.846 26.668", "Si 7.759 1.962 26.656", "Si 7.761 5.809 26.655", "Si 5.819 1.923 25.308", "Si 5.818 5.848 25.312", "Si 1.935 1.964 25.314", "Si 1.938 5.807 25.317", "Ge 5.842 3.887 23.938", "Si 5.800 -0.001 23.937", "Ge 1.959 -0.001 23.943", "Si 1.917 3.886 23.939", "Ge 3.857 3.885 22.535", "Si 3.897 0.000 22.536", "Ge 7.744 7.770 22.538", "Si 0.013 3.886 22.538", "Si 3.879 1.923 21.163", "Si 3.879 5.848 21.163", "Si 7.766 1.962 21.165", "Si 7.766 5.809 21.164", "Si 5.823 1.923 19.818", "Si 5.823 5.847 19.818", "Si 1.937 1.962 19.817", "Si 1.937 5.809 19.816", "Ge 5.845 3.885 18.445", "Si 5.805 0.000 18.445", "Ge 1.959 0.000 18.444", "Si 1.919 3.885 18.444", "Ge 3.860 3.885 17.041", "Si 3.902 0.000 17.043", "Ge 7.745 0.000 17.041", "Si 0.016 3.885 17.043", "Si 3.882 1.923 15.669", "Si 3.882 5.848 15.670", "Si 7.768 1.963 15.669", "Si 7.768 5.808 15.669", "Si 5.825 1.925 14.323", "Si 5.825 5.846 14.323", "Si 1.940 1.960 14.323", "Si 1.940 5.811 14.323", "Ge 5.845 3.886 12.947", "Si 5.808 0.000 12.954", "Ge 1.960 0.000 12.947", "Si 1.923 3.885 12.955", "Ge 3.858 3.886 11.545", "Si 3.908 0.000 11.554", "Ge 7.743 0.000 11.545", "Si 0.022 3.886 11.554", "Si 3.885 1.919 10.178", "Si 3.885 5.852 10.178", "Si 7.771 1.967 10.179", "Si 7.771 5.805 10.179", "Si 5.828 1.943 8.837", "Si 5.828 5.828 8.837", "Si 1.943 1.943 8.837", "Si 1.943 5.828 8.837", "Ge 5.828 3.886 7.463", "Si 5.828 0.000 7.463", "Ge 1.943 0.000 7.463", "Si 1.943 3.886 7.463", "H 4.639 3.886 6.500", "H 7.017 3.886 6.500", "H 6.982 0.000 6.528", "H 4.674 0.000 6.528", "H 3.132 0.000 6.500", "H 0.754 0.000 6.500", "H 0.789 3.886 6.528", "H 3.097 3.886 6.528", "Si 1.679 1.050 52.481", "Si 4.828 1.709 52.430", "Si 5.708 2.618 49.634", "Si 2.192 5.309 46.961", "Si 3.246 2.500 47.759", "Si 3.583 0.050 45.852", "Si 0.408 5.369 44.372", "Si 7.330 2.585 43.674", "Si 5.673 6.697 53.103", "Si 6.471 5.452 39.114", "Si 0.848 1.687 49.644", "Si 0.660 5.864 52.518", "Si 1.592 6.128 39.198", "Si 4.865 2.544 41.708", "Si 6.780 0.115 45.520", "Si 2.473 6.893 43.010", "Si 6.314 5.527 50.450", "Si 2.009 1.757 41.981", "Si 6.105 2.251 39.030", "Si 1.358 1.457 39.128", "Si 4.096 5.524 40.944", "Si 0.080 6.860 48.335", "H 1.034 1.482 53.723", "H 5.145 3.003 53.045", "H 1.519 4.835 53.103", "H 4.683 6.057 53.972", "O 3.940 5.775 36.702", "O 4.717 2.308 48.401", "O 1.003 2.541 42.951", "O 2.837 7.581 44.433", "O 5.131 1.861 40.260", "O 1.892 7.709 39.144", "O 7.511 1.467 39.168", "O 3.085 1.431 46.548", "O 4.602 4.114 41.515", "O 1.657 0.186 42.106", "O 6.360 3.845 39.051", "O 3.552 1.943 42.427", "O 3.183 6.577 46.803", "O 2.723 5.399 40.089", "O 7.180 4.125 44.143", "O 6.387 6.038 37.602", "O 1.572 5.553 37.682", "O 1.473 5.628 43.175", "O 5.177 0.104 45.642", "O 5.400 1.847 37.623", "O 7.171 6.200 53.504", "O 1.528 7.214 52.289", "O 1.319 5.033 45.647", "O 7.261 1.541 44.912", "O 7.687 1.903 36.373", "O 5.601 0.539 53.247", "O 3.244 1.429 52.516", "O 1.869 2.241 40.446", "O 3.824 6.472 42.227", "O 2.107 2.334 48.888", "O 0.114 5.846 39.786", "O 5.560 4.151 50.108", "O 0.990 1.846 51.244", "O 6.501 6.344 49.065", "O 0.839 0.116 49.308", "O 1.996 2.160 37.808", "O 0.016 5.309 51.121", "O 6.138 2.252 42.645", "O 7.269 6.691 44.551", "O 5.406 6.317 51.535", "O 7.231 2.360 49.160", "O 7.463 7.628 46.965", "O 3.104 4.016 47.231", "O 1.102 5.622 48.117", "O 5.280 6.094 40.001", "O 5.322 1.673 50.885"], "doped": ["Si 6.105 1.883 36.110", "Si 5.515 5.931 36.224", "Si 1.554 2.019 36.229", "Si 2.380 5.743 36.262", "As 5.870 3.941 34.914", "Si 5.758 7.763 34.808", "Ge 2.020 7.765 35.054", "Si 1.944 3.902 34.908", "Ge 3.839 3.857 33.451", "Si 3.837 0.014 33.500", "Ge 0.044 7.727 33.567", "Si 0.060 3.926 33.500", "Si 3.890 1.888 32.098", "Si 3.872 5.867 32.133", "Si 0.008 1.948 32.193", "Si 7.773 5.821 32.122", "Si 5.854 1.904 30.811", "Si 5.822 5.857 30.804", "Si 1.926 1.975 30.808", "Si 1.940 5.793 30.790", "Ge 5.854 3.879 29.447", "Si 5.809 -0.002 29.423", "Ge 1.956 0.003 29.435", "Si 1.909 3.880 29.420", "Ge 3.863 3.876 28.031", "Si 3.903 0.002 28.030", "Ge 7.743 7.764 28.014", "Si 0.012 3.882 28.021", "Si 3.882 1.918 26.650", "Si 3.882 5.845 26.660", "Si 7.763 1.959 26.648", "Si 7.764 5.802 26.645", "Si 5.822 1.918 25.302", "Si 5.820 5.845 25.306", "Si 1.938 1.961 25.307", "Si 1.941 5.801 25.309", "Ge 5.842 3.883 23.929", "Si 5.802 -0.005 23.929", "Ge 1.960 -0.005 23.934", "Si 1.919 3.882 23.929", "Ge 3.857 3.882 22.521", "Si 3.899 -0.004 22.525", "Ge 7.744 7.767 22.525", "Si 0.015 3.883 22.526", "Si 3.880 1.919 21.150", "Si 3.880 5.845 21.150", "Si 7.766 1.959 21.153", "Si 7.767 5.805 21.151", "Si 5.824 1.920 19.805", "Si 5.824 5.845 19.804", "Si 1.937 1.959 19.803", "Si 1.937 5.806 19.803", "Ge 5.845 3.883 18.429", "Si 5.805 -0.003 18.428", "Ge 1.959 -0.003 18.428", "Si 1.919 3.883 18.428", "Ge 3.860 3.883 17.023", "Si 3.902 -0.002 17.025", "Ge 7.745 -0.002 17.022", "Si 0.016 3.883 17.025", "Si 3.883 1.920 15.650", "Si 3.883 5.846 15.650", "Si 7.768 1.961 15.649", "Si 7.768 5.806 15.650", "Si 5.825 1.924 14.302", "Si 5.825 5.844 14.302", "Si 1.940 1.959 14.302", "Si 1.940 5.809 14.302", "Ge 5.845 3.884 12.924", "Si 5.808 -0.001 12.931", "Ge 1.960 -0.001 12.924", "Si 1.923 3.884 12.931", "Ge 3.858 3.885 11.520", "Si 3.908 -0.001 11.529", "Ge 7.743 -0.001 11.520", "Si 0.022 3.885 11.529", "Si 3.885 1.918 10.151", "Si 3.885 5.851 10.151", "Si 7.771 1.966 10.151", "Si 7.771 5.804 10.151", "Si 5.828 1.943 8.807", "Si 5.828 5.828 8.807", "Si 1.943 1.943 8.807", "Si 1.943 5.828 8.807", "Ge 5.828 3.886 7.433", "Si 5.828 0.000 7.433", "Ge 1.943 0.000 7.433", "Si 1.943 3.886 7.433", "H 4.639 3.886 6.470", "H 7.017 3.886 6.470", "H 6.982 0.000 6.499", "H 4.674 0.000 6.499", "H 3.132 0.000 6.470", "H 0.754 0.000 6.470", "H 0.789 3.886 6.499", "H 3.097 3.886 6.499", "Si 1.679 1.050 52.481", "Si 4.828 1.709 52.430", "Si 5.710 2.620 49.633", "Si 2.193 5.307 46.956", "Si 3.249 2.498 47.756", "Si 3.591 0.047 45.849", "Si 0.417 5.373 44.361", "Si 7.340 2.586 43.664", "Si 5.673 6.697 53.103", "Si 6.496 5.454 39.106", "Si 0.850 1.687 49.642", "Si 0.660 5.864 52.518", "Si 1.615 6.141 39.194", "Si 4.882 2.548 41.688", "Si 6.788 0.116 45.512", "Si 2.491 6.895 43.003", "Si 6.315 5.529 50.448", "Si 2.019 1.760 41.973", "Si 6.124 2.262 39.015", "Si 1.364 1.460 39.120", "Si 4.116 5.530 40.934", "Si 0.084 6.860 48.331", "H 1.034 1.482 53.723", "H 5.145 3.003 53.045", "H 1.519 4.835 53.103", "H 4.683 6.057 53.972", "O 3.973 5.713 36.691", "O 4.720 2.309 48.399", "O 1.021 2.537 42.959", "O 2.851 7.583 44.426", "O 5.138 1.868 40.234", "O 1.921 7.720 39.150", "O 7.513 1.445 39.139", "O 3.090 1.426 46.547", "O 4.629 4.121 41.502", "O 1.676 0.186 42.097", "O 6.410 3.847 39.074", "O 3.565 1.951 42.403", "O 3.188 6.572 46.796", "O 2.736 5.404 40.093", "O 7.188 4.129 44.123", "O 6.416 6.002 37.575", "O 1.606 5.565 37.683", "O 1.491 5.630 43.169", "O 5.185 0.098 45.644", "O 5.409 1.913 37.591", "O 7.171 6.200 53.504", "O 1.528 7.214 52.289", "O 1.315 5.036 45.644", "O 7.258 1.547 44.906", "O 7.698 1.930 36.366", "O 5.601 0.539 53.247", "O 3.244 1.429 52.516", "O 1.849 2.252 40.443", "O 3.847 6.476 42.221", "O 2.112 2.332 48.888", "O 0.130 5.875 39.775", "O 5.561 4.153 50.106", "O 0.991 1.845 51.243", "O 6.503 6.345 49.062", "O 0.839 0.116 49.305", "O 2.001 2.168 37.806", "O 0.016 5.310 51.120", "O 6.158 2.249 42.622", "O 7.278 6.697 44.536", "O 5.406 6.317 51.535", "O 7.234 2.363 49.160", "O 7.475 7.624 46.956", "O 3.102 4.011 47.223", "O 1.107 5.621 48.116", "O 5.291 6.098 39.975", "O 5.323 1.674 50.884"]}, "notes_on_the_results": {"warnings": ["In r²SCAN a site in the third atomic layer of Si₀.₇₅Ge₀.₂₅ is only 0.09 eV over the interface's lowest and gives a shift of −0.42 eV, so the shift hangs on which is taken.", "The doped cell has a partly filled band. So its step includes the band bending in Si₀.₇₅Ge₀.₂₅ by any carriers that balance the dopant's charge, and isn't a change in the band offset."]}, "run_times": ["r²SCAN relaxation in our DFT code, 44 runs (168 to 336 atoms): 110 to 2,094 s each on 16 vCPUs (AMD EPYC).", "search of the dopant's sites with the learned potential PET-MAD (168 atoms): 1,057 s on 16 vCPUs (AMD EPYC).", "r²SCAN single point in our DFT code, 26 runs (2 to 336 atoms): 8 to 293 s each on 16 vCPUs (AMD EPYC).", "r²SCAN single point in our DFT code, 10 runs (168 to 336 atoms): 256 to 689 s each on 32 vCPUs (AMD EPYC).", "HSE06 single point in our DFT code, 5 runs (168 atoms): 171 to 198 s each on 32 vCPUs (AMD EPYC).", "HSE06 single point in our DFT code, 4 runs (168 atoms): 247 to 627 s each on 60 vCPUs (AMD EPYC).", "HSE06 single point in our DFT code, 3 runs (2 to 168 atoms): 9 to 164 s each on 16 vCPUs (AMD EPYC).", "r²SCAN relaxation in our DFT code, 2 runs (336 atoms): 639 to 1,555 s each on 32 vCPUs (AMD EPYC).", "r²SCAN band edges of a bulk crystal in our DFT code, 2 runs (8 atoms): 6 to 10 s each on 16 vCPUs (AMD EPYC).", "HSE06 band edges of a bulk crystal in our DFT code (8 atoms): 12 s on 16 vCPUs (AMD EPYC)."]}